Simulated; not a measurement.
{"material": "Ru(0001) on TaN-ended TaN(10−11) (tungsten carbide structure)", "family": "metal films on conducting carbides and nitrides", "design": {"metal": "Ru(0001)", "substrate": "theta-TaN(10-11):TaN"}, "interface": "Ru(0001) on TaN-ended TaN(10−11) (tungsten carbide structure)", "metal_structure": "hcp", "model": "A clean film on a clean face, at 0 K. It is strained to a common cell with at least six of its atoms to a layer, and never to a smaller one or a multiple of that, even where the two lattices match, so it usually meets the face at many different sites. The work of adhesion is the work to part them, or twice the metal's surface energy if that is less. The contact angle follows from it by the Young–Dupré equation.", "method": "r²SCAN+rVV10 with PAW at 450 eV, in the DFT code. The learned potential PET-MAD searched for the face's reconstruction and the film's placing, and DFT relaxed the lowest that it found, with the ceramic's lower half held and the film's outer layers rigid. There is no dipole correction. Each material's crystal and surface energy, and an insulator's band edges, were calculated once beforehand, and aren't among this design's timed runs.", "check_against_measurements": {"summary": "The work of adhesion was compared with published wetting, mostly read at second hand (Samsonov 1980, Xiao 1996, Nicholas 1998, Frage 2002, and others). Nearly all is of liquid drops, whose works were divided by 0.78, the median ratio of the liquids' measured tensions to the calculated surface energies. Only six pairs on these crystals were scored, too few for a verdict. Changes between Ag, Cu, Co and Ni on TiN were 0.89 J/m² off, against 1.68 for predicting none. The one change of substrate was 2.7 J/m² off, against a single doubtful angle for Co on ZrN, so the least change is supported only for a change of metal. On TiN and TiC, Ag, Cu, Co and Sn came out 0.5 to 1.2 J/m² too high. Pairs that reacted in the laboratory or were disputed were left out, though some are allowed here, such as Co on TiC. The angle was not scored, and the height is unchecked. Those six are all on the rock salt structure. Two that were found later, Cu on Mo₂C and Ag on Ti₂SnC, were missed by 0.1 and 0.2 J/m². The second was calculated to wet fully, so its value is just twice silver's surface energy. The other structures are unchecked, as are films of Sb, Bi and compounds.", "properties": {"work of adhesion": {"bar": "missed, with an error in a change of 1.30 J/m² where at most 0.45 was allowed, on 4 independent changes where 8 were needed", "least_change_taken_as_resolved": "1.5 J/m²"}}}, "warnings": ["This face's ending names its highest atoms, or an ionic crystal's highest cation, which needn't make up its whole outer plane."], "work_of_adhesion_J_per_m2": 4.1, "work_to_part_J_per_m2": 4.1, "work_to_part_before_sides_relax_J_per_m2": 4.59, "work_to_part_by_PET_MAD_J_per_m2": 3.38, "given_back_as_sides_relax_J_per_m2": {"film": 0.34, "ceramic": 0.15}, "contact_angle_degrees": 75, "metal_surface_energy_J_per_m2": 3.24, "ceramic_surface_energy_mean_of_both_faces_J_per_m2": 3.71, "first_layer_above_highest_ceramic_atom_angstrom": 2.07, "first_layer_to_nearest_ceramic_atom": {"Ru–N": {"least_angstrom": 2.12, "mean_angstrom": 2.47, "film_atoms": 14, "film_atoms_near_the_least": 8, "near_means_within_angstrom": 0.35}, "Ru–Ta": {"least_angstrom": 2.5, "mean_angstrom": 2.7, "film_atoms": 14, "film_atoms_near_the_least": 13, "near_means_within_angstrom": 0.35}}, "in_the_top_angstrom_of_a_cell_of_the_bare_face": "1 N and 1 Ta", "area_angstrom2": 90.0, "film_principal_strains": [0.0353, -0.0136], "angle_as_laid_between_film_shortest_in_plane_bond_and_face_shortest_repeat_degrees": 23.6, "k_mesh": [3, 3, 1], "crystals": ["TaN is indexed in P-6m2, with a = 2.930 Å, c = 2.880 Å, as DFT relaxed it. It started from the Crystallography Open Database's entry 1538016, which PET-MAD relaxed first."], "structure_relaxed_by_PET_MAD": {"cell_angstrom": [[5.083, 8.212, 0.0], [-9.261, 2.737, 0.0], [0.0, 0.0, 27.31]], "elements": ["N", "N", "N", "N", "N", "N", "N", "N", "Ta", "Ta", "Ta", "Ta", "Ta", "Ta", "Ta", "Ta", "N", "N", "N", "N", "N", "N", "N", "N", "Ta", "Ta", "Ta", "Ta", "Ta", "Ta", "Ta", "Ta", "N", "N", "N", "N", "N", "N", "N", "N", "Ta", "Ta", "Ta", "Ta", "Ta", "Ta", "Ta", "Ta", "N", "N", "N", "N", "N", "N", "N", "N", "Ta", "Ta", "Ta", "Ta", "Ta", "Ta", "Ta", "Ta", "N", "N", "N", "N", "N", "N", "N", "N", "Ta", "Ta", "Ta", "Ta", "Ta", "Ta", "Ta", "Ta", "Ru", "Ru", "Ru", "Ru", "Ru", "Ru", "Ru", "Ru", "Ru", "Ru", "Ru", "Ru", "Ru", "Ru", "Ru", "Ru", "Ru", "Ru", "Ru", "Ru", "Ru", "Ru", "Ru", "Ru", "Ru", "Ru", "Ru", "Ru", "Ru", "Ru", "Ru", "Ru", "Ru", "Ru", "Ru", "Ru", "Ru", "Ru", "Ru", "Ru", "Ru", "Ru", "Ru", "Ru", "Ru", "Ru", "Ru", "Ru", "Ru", "Ru", "Ru", "Ru", "Ru", "Ru", "Ru", "Ru"], "positions_angstrom": [[-5.154, 5.84, 13.254], [-1.133, 5.896, 13.286], [-8.246, 3.088, 13.282], [-4.202, 3.128, 13.308], [-0.053, 3.171, 13.288], [-2.076, 8.585, 13.295], [1.963, 8.635, 13.282], [3.009, 5.825, 13.333], [-3.075, 6.697, 13.136], [1.062, 6.665, 13.177], [-6.144, 3.954, 13.15], [-1.993, 3.969, 13.163], [2.094, 3.906, 13.12], [0.025, 9.431, 13.112], [-0.985, 1.186, 13.17], [-4.079, 9.406, 13.149], [-4.087, 7.856, 11.505], [0.025, 7.846, 11.498], [-7.164, 5.106, 11.492], [-3.051, 5.11, 11.497], [1.051, 5.106, 11.5], [-6.118, 2.376, 11.491], [-2.005, 2.38, 11.516], [4.113, 7.833, 11.509], [-5.08, 5.898, 11.175], [-0.984, 5.907, 11.192], [-8.162, 3.156, 11.191], [-4.055, 3.169, 11.202], [0.061, 3.163, 11.188], [-2.015, 8.638, 11.189], [2.089, 8.639, 11.186], [3.124, 5.891, 11.206], [-6.1, 7.083, 9.592], [-1.988, 7.08, 9.591], [0.095, 1.603, 9.59], [-5.052, 4.341, 9.591], [-0.946, 4.344, 9.593], [-3.037, 9.819, 9.591], [-4.006, 1.611, 9.595], [2.12, 7.077, 9.595], [-4.038, 7.867, 9.279], [0.07, 7.867, 9.279], [-7.102, 5.13, 9.279], [-2.993, 5.13, 9.279], [1.115, 5.13, 9.279], [-6.057, 2.392, 9.279], [-1.948, 2.392, 9.279], [4.179, 7.867, 9.279], [-3.987, 6.318, 7.664], [0.121, 6.318, 7.664], [-7.051, 3.58, 7.664], [-2.942, 3.58, 7.664], [1.166, 3.58, 7.664], [-0.923, 9.055, 7.664], [-1.898, 0.843, 7.664], [-5.032, 9.055, 7.664], [-6.052, 7.097, 7.373], [-1.943, 7.097, 7.373], [0.146, 1.623, 7.373], [-5.007, 4.36, 7.373], [-0.899, 4.36, 7.373], [-2.988, 9.835, 7.373], [-3.962, 1.623, 7.373], [2.165, 7.097, 7.373], [-5.966, 5.562, 5.837], [-1.858, 5.562, 5.837], [-9.03, 2.825, 5.837], [-4.921, 2.825, 5.837], [-0.813, 2.825, 5.837], [-2.902, 8.299, 5.837], [1.206, 8.299, 5.837], [2.251, 5.562, 5.837], [-3.967, 6.325, 5.5], [0.141, 6.325, 5.5], [-7.031, 3.588, 5.5], [-2.922, 3.588, 5.5], [1.186, 3.588, 5.5], [-0.903, 9.062, 5.5], [-1.878, 0.85, 5.5], [-5.012, 9.062, 5.5], [-2.883, 10.806, 15.358], [-2.025, 13.287, 15.487], [-1.281, 15.9, 15.451], [-1.068, 8.684, 15.355], [0.031, 11.24, 15.358], [0.563, 13.858, 15.301], [-3.658, 8.166, 15.518], [1.876, 9.228, 15.352], [2.54, 11.847, 15.6], [3.475, 14.344, 15.383], [-5.45, 10.143, 15.435], [4.447, 9.978, 15.628], [5.363, 12.386, 15.168], [0.917, 6.798, 15.66], [-2.45, 9.228, 17.525], [-1.606, 11.702, 17.511], [-0.865, 14.301, 17.506], [-0.639, 7.251, 17.562], [0.259, 9.727, 17.477], [0.991, 12.34, 17.548], [1.862, 14.802, 17.516], [2.234, 7.831, 17.568], [2.91, 10.338, 17.594], [3.816, 12.895, 17.542], [-5.13, 8.599, 17.573], [-4.356, 11.131, 17.527], [-3.53, 13.722, 17.575], [6.481, 13.449, 17.557], [-2.838, 10.696, 19.682], [-2.047, 13.237, 19.682], [-1.257, 15.779, 19.682], [-0.918, 8.74, 19.682], [-0.127, 11.282, 19.682], [0.663, 13.824, 19.682], [-3.629, 8.154, 19.682], [1.793, 9.327, 19.682], [2.583, 11.869, 19.682], [3.374, 14.41, 19.682], [-5.549, 10.109, 19.682], [4.503, 9.914, 19.682], [5.294, 12.455, 19.682], [1.002, 6.785, 19.682], [-2.462, 9.197, 21.81], [-1.671, 11.738, 21.81], [-0.88, 14.28, 21.81], [-0.541, 7.242, 21.81], [0.249, 9.783, 21.81], [1.04, 12.325, 21.81], [1.83, 14.867, 21.81], [2.169, 7.828, 21.81], [2.96, 10.37, 21.81], [3.75, 12.912, 21.81], [-5.172, 8.61, 21.81], [-4.382, 11.152, 21.81], [-3.591, 13.694, 21.81], [6.461, 13.498, 21.81]]}, "structure_relaxed_by_DFT": {"cell_angstrom": [[5.083, 8.212, 0.0], [-9.261, 2.737, 0.0], [0.0, 0.0, 27.31]], "elements": ["N", "N", "N", "N", "N", "N", "N", "N", "Ta", "Ta", "Ta", "Ta", "Ta", "Ta", "Ta", "Ta", "N", "N", "N", "N", "N", "N", "N", "N", "Ta", "Ta", "Ta", "Ta", "Ta", "Ta", "Ta", "Ta", "N", "N", "N", "N", "N", "N", "N", "N", "Ta", "Ta", "Ta", "Ta", "Ta", "Ta", "Ta", "Ta", "N", "N", "N", "N", "N", "N", "N", "N", "Ta", "Ta", "Ta", "Ta", "Ta", "Ta", "Ta", "Ta", "N", "N", "N", "N", "N", "N", "N", "N", "Ta", "Ta", "Ta", "Ta", "Ta", "Ta", "Ta", "Ta", "Ru", "Ru", "Ru", "Ru", "Ru", "Ru", "Ru", "Ru", "Ru", "Ru", "Ru", "Ru", "Ru", "Ru", "Ru", "Ru", "Ru", "Ru", "Ru", "Ru", "Ru", "Ru", "Ru", "Ru", "Ru", "Ru", "Ru", "Ru", "Ru", "Ru", "Ru", "Ru", "Ru", "Ru", "Ru", "Ru", "Ru", "Ru", "Ru", "Ru", "Ru", "Ru", "Ru", "Ru", "Ru", "Ru", "Ru", "Ru", "Ru", "Ru", "Ru", "Ru", "Ru", "Ru", "Ru", "Ru"], "positions_angstrom": [[-5.172, 5.837, 13.261], [-1.143, 5.869, 13.277], [-8.278, 3.087, 13.277], [-4.225, 3.112, 13.324], [-0.093, 3.141, 13.311], [-2.072, 8.597, 13.288], [1.936, 8.607, 13.27], [2.986, 5.814, 13.334], [-3.056, 6.714, 13.129], [1.078, 6.646, 13.115], [-6.144, 3.972, 13.122], [-1.98, 3.969, 13.136], [2.099, 3.895, 13.115], [0.036, 9.429, 13.102], [-0.986, 1.142, 13.133], [-4.066, 9.407, 13.128], [-4.076, 7.851, 11.51], [0.034, 7.842, 11.502], [-7.16, 5.107, 11.495], [-3.042, 5.116, 11.512], [1.056, 5.094, 11.504], [-6.11, 2.378, 11.496], [-2.002, 2.375, 11.529], [4.123, 7.829, 11.504], [-5.074, 5.901, 11.174], [-0.982, 5.906, 11.185], [-8.155, 3.154, 11.18], [-4.05, 3.173, 11.198], [0.062, 3.151, 11.189], [-2.005, 8.641, 11.177], [2.089, 8.635, 11.175], [3.132, 5.883, 11.197], [-6.096, 7.083, 9.59], [-1.985, 7.082, 9.59], [0.101, 1.604, 9.592], [-5.047, 4.345, 9.592], [-0.94, 4.342, 9.597], [-3.031, 9.821, 9.588], [-4.003, 1.613, 9.595], [2.126, 7.074, 9.593], [-4.038, 7.867, 9.279], [0.07, 7.867, 9.279], [-7.102, 5.13, 9.279], [-2.993, 5.13, 9.279], [1.115, 5.13, 9.279], [-6.057, 2.392, 9.279], [-1.948, 2.392, 9.279], [4.179, 7.867, 9.279], [-3.987, 6.318, 7.664], [0.121, 6.318, 7.664], [-7.051, 3.58, 7.664], [-2.942, 3.58, 7.664], [1.166, 3.58, 7.664], [-0.923, 9.055, 7.664], [-1.898, 0.843, 7.664], [-5.032, 9.055, 7.664], [-6.052, 7.097, 7.373], [-1.943, 7.097, 7.373], [0.146, 1.623, 7.373], [-5.007, 4.36, 7.373], [-0.899, 4.36, 7.373], [-2.988, 9.835, 7.373], [-3.962, 1.623, 7.373], [2.165, 7.097, 7.373], [-5.966, 5.562, 5.837], [-1.858, 5.562, 5.837], [-9.03, 2.825, 5.837], [-4.921, 2.825, 5.837], [-0.813, 2.825, 5.837], [-2.902, 8.299, 5.837], [1.206, 8.299, 5.837], [2.251, 5.562, 5.837], [-3.967, 6.325, 5.5], [0.141, 6.325, 5.5], [-7.031, 3.588, 5.5], [-2.922, 3.588, 5.5], [1.186, 3.588, 5.5], [-0.903, 9.062, 5.5], [-1.878, 0.85, 5.5], [-5.012, 9.062, 5.5], [-2.928, 10.794, 15.335], [-2.046, 13.292, 15.482], [-1.332, 15.912, 15.426], [-1.104, 8.683, 15.333], [-0.023, 11.242, 15.332], [0.549, 13.859, 15.277], [-3.713, 8.165, 15.5], [1.856, 9.249, 15.335], [2.461, 11.853, 15.55], [3.449, 14.352, 15.372], [-5.489, 10.141, 15.39], [4.423, 10.015, 15.558], [5.348, 12.412, 15.164], [0.878, 6.832, 15.6], [-2.499, 9.212, 17.509], [-1.652, 11.722, 17.498], [-0.906, 14.29, 17.509], [-0.628, 7.241, 17.546], [0.209, 9.749, 17.49], [0.966, 12.33, 17.533], [1.815, 14.838, 17.521], [2.172, 7.821, 17.55], [2.91, 10.351, 17.56], [3.739, 12.89, 17.524], [-5.171, 8.612, 17.552], [-4.405, 11.152, 17.49], [-3.568, 13.708, 17.569], [6.416, 13.478, 17.526], [-2.874, 10.7, 19.621], [-2.083, 13.242, 19.621], [-1.292, 15.784, 19.621], [-0.954, 8.745, 19.621], [-0.163, 11.287, 19.621], [0.628, 13.828, 19.621], [-3.664, 8.158, 19.621], [1.757, 9.331, 19.621], [2.548, 11.873, 19.621], [3.338, 14.415, 19.621], [-5.584, 10.114, 19.621], [4.468, 9.918, 19.621], [5.258, 12.46, 19.621], [0.966, 6.79, 19.621], [-2.497, 9.201, 21.749], [-1.706, 11.743, 21.749], [-0.916, 14.285, 21.749], [-0.577, 7.246, 21.749], [0.214, 9.788, 21.749], [1.004, 12.329, 21.749], [1.795, 14.871, 21.749], [2.134, 7.832, 21.749], [2.924, 10.374, 21.749], [3.715, 12.916, 21.749], [-5.208, 8.615, 21.749], [-4.417, 11.156, 21.749], [-3.626, 13.698, 21.749], [6.426, 13.502, 21.749]]}, "run_times": ["search of a film's placings with PET-MAD (136 atoms): 131 s on 16 vCPUs (AMD EPYC).", "r²SCAN+rVV10 relaxation of a slab, 5 runs (56 to 136 atoms): 34 to 1,783 s each on 16 vCPUs (AMD EPYC, Intel Xeon)."]}